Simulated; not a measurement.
{"formula": "Na2LiSc3Se6", "space_group": "C2/m", "property": "orbital make-up of the electronic states", "method": {"name": "r²SCAN, with Löwdin's projections of the states", "program": "our DFT code", "known_error": "In our tests on 61 crystals, our DFT code and VASP agreed within 0.05 eV on a centre and 1 point on a share nine times in ten, but another choice of orbitals often changes a share by 10 to 60% of itself, and typically moves a centre by 0.1 eV, or by 0.3 for an early metal's d and 0.7 for a metal's p."}, "notes": ["Our DFT code projects the states on free atoms' orbitals, made orthogonal by Löwdin's method, and our own script averages over energy, so counts and shares are approximate.", "A shell's centre is the mean energy of the middle 80% of its filled states, over all its element's atoms, and its marks are the means around their 10% and 90% points. Its count includes its share of the bonds, so a formally empty shell has one too.", "Energies are from the valence-band top, and states are counted down to −17 eV. A shell may have gaps between its marks, so its centre is a mean and needn't be a level. Weight in a distant band can pull a mark far out, and the centre too.", "The shares of the highest filled and the lowest empty state are means over any states that are degenerate with them. Those within 0.3 eV can differ, since a flatter band nearby can outweigh that state.", "The rest of the states lies in shells that aren't named, such as most elements' outer s, or in no orbital, as between the atoms. Most metals' empty p shells aren't projected on, so their neighbours' counts and shares take in part of that weight.", "The d shell of Sc is wide enough to take in part of the neighbours' states, so its weight in the filled states can be too high.", "These states are calculated without spin–orbit coupling, which would split Se 4p.", "The remaining notes are on the crystal's structure and ground state.", "The gap in r²SCAN is typically 20 to 30% too narrow, by our tests."], "structure": {"cell": {"a": 6.772, "b": 11.729, "c": 7.097, "beta": 108.53}, "sites": [["Na", "4g", 0, 0.3336, 0], ["Li", "2a", 0, 0, 0], ["Sc", "2d", 0, 0.5, 0.5], ["Sc", "4h", 0, 0.167, 0.5], ["Se", "4i", 0.2368, 0, 0.7261], ["Se", "8j", 0.2443, 0.3358, 0.7255]], "relaxed_in": "r²SCAN", "starting_structure": "a calculated one from the Alexandria database"}, "values": {"filled_shells": {"Sc 3d": {"electrons_per_atom": 1.6, "centre_eV": null, "lower_mark_eV": null, "upper_mark_eV": -1.3}, "Se 4p": {"electrons_per_atom": 4.9, "centre_eV": -2.13, "lower_mark_eV": -3.5, "upper_mark_eV": -0.9}}, "shares_within_0.3_eV_of_the_valence_band_top_percent": {"Se 4p": 96, "Sc 3d": 3, "the rest": 1}, "shares_within_0.3_eV_of_the_conduction_band_bottom_percent": {"Sc 3d": 85, "Se 4p": 7, "the rest": 8}, "shares_of_the_highest_filled_state_percent": {"Se 4p": 99, "the rest": 1}, "shares_of_the_lowest_empty_state_percent": {"Sc 3d": 86, "Se 4p": 5, "the rest": 9}}, "ground_state": {"method": "r²SCAN", "program": "our DFT code", "energy_above_hull_meV_per_atom": 8, "magnetic_order": "none"}, "notes_on_the_results": {"notes": ["Part of Sc 3d lies far down, among the s bands, which pull its lower mark down to −8.1 eV, and can pull its centre too, which comes out at −2.36 eV, so neither is given as a value."]}, "run_times": {"this_property": ["Our DFT code, r²SCAN single point with density of states (12 atoms, 100 k-points, 900-point k-mesh for the density of states): 76 s on 16 vCPUs (Intel Xeon)."]}}